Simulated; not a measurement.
{"formula": "KAg11V4O16", "space_group": "Pbca", "property": "a calculation that gave no result", "of": "relaxed structure and ground state", "method": {"name": "SCAN", "program": "VASP 6.6.1", "in_general": "The crystal is relaxed with density functional theory in VASP, a plane-wave PAW code, using SCAN, a meta-GGA functional, with spin. DFT starts from a learned potential's guess (PET-MAD or PET-OMat) where that lies near the starting structure, and from the starting structure too where the guess goes far. A few collinear magnetic orders are tried wherever a moment survives, and the relaxation keeps the starting symmetry unless such an order lowers it. All this is at 0 K, for perfectly ordered crystals, without zero-point energy, spin–orbit coupling, a Hubbard U or long-range dispersion forces. VASP gives the energies, forces and stresses, and our own optimiser moves the atoms and the cell, with the stress corrected for the finite cutoff."}, "notes": ["Its times may leave out other runs that it had begun."], "structure": {"relaxed_in": null, "starting_structure": "a measured one from the Crystallography Open Database", "before_relaxation": {"space_group": "Pbca", "cell": {"a": 10.545, "b": 16.533, "c": 10.629}, "sites": [["K", "4a", 0, 0, 0], ["Ag", "4b", 0, 0, 0.5], ["Ag", "8c", 0.0185, 0.133, 0.2771], ["Ag", "8c", 0.0263, 0.632, 0.7862], ["Ag", "8c", 0.2149, 0.6259, 0.9903], ["Ag", "8c", 0.2156, 0.1233, 0.4781], ["Ag", "8c", 0.2449, 0.2462, 0.7547], ["V", "8c", 0.0012, 0.2316, 0.9866], ["V", "8c", 0.2405, 0.001, 0.7363], ["O", "8c", 0.0813, 0.6674, 0.421], ["O", "8c", 0.0836, 0.0002, 0.6836], ["O", "8c", 0.0892, 0.2055, 0.5844], ["O", "8c", 0.104, 0.1804, 0.8909], ["O", "8c", 0.104, 0.7136, 0.1089], ["O", "8c", 0.185, 0.0844, 0.1836], ["O", "8c", 0.1846, 0.5846, 0.6779], ["O", "8c", 0.2436, 0.0029, 0.8977]]}}, "notes_on_the_results": {"notes": ["It was stopped before it finished."]}, "run_times": {"this_calculation": ["The learned potential PET-OMat, first guess at the structure, which DFT may not use (128 atoms): 26 s on 4 vCPUs (AMD EPYC).", "VASP, SCAN single point, 2 runs (128 atoms, 4 k-points, spin-polarised, light settings): 2.4 to 2.7 h each on 16 vCPUs (AMD EPYC).", "The learned potential PET-OMat, finite-difference Hessian to precondition DFT's relaxation, 2 runs (128 atoms): 44 to 48 s each on 4 vCPUs (AMD EPYC).", "VASP, SCAN relaxation, unfinished, 2 runs (128 atoms, 4 k-points): 36 to 68 min each on 32 vCPUs (AMD EPYC).", "Together these used 136 vCPU-hours."]}}